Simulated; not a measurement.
{"fragment": "Al(CH3)3", "formula": "AlC3H9", "covered_by": "Ir*, 16 in the cell, or 15.6 a nm²", "face": "IrAl(110)", "about": "Part of a network of reactions for the thermal atomic layer deposition of IrAl on itself. The slab was cut from the crystal at rev-vdW-DF2's lattice (a = 3.006 Å), and is 6.5 Å thick, with its lowest 50% of atoms held and Al and Ir outermost. In rev-vdW-DF2 it had the lowest surface energy, by only 1 to 3%, of 8 endings of 5 low-index faces that aren't polar, each in its smallest cell, at chemical potentials midway between those of the film's equilibria with its two neighbouring solids. In rev-vdW-DF2's tests of this slab with Cl, CO and an adatom, a finer k-mesh than the energies' moved an energy of adsorption by up to 0.04 eV (2.2%), a wider cell (where the site was the same) by 0.02 eV (1.0%), and more held layers by 0.08 eV (4.1%), where the percentages are of those energies' mean size.", "method": "Plane-wave PAW DFT in our DFT code. rev-vdW-DF2 made the structures and vibrations, from starts that learned potentials proposed, and r²SCAN+rVV10, optB88-vdW and RPBE are single points on those structures. optB88-vdW is close kin to rev-vdW-DF2, so their agreement shows little. RPBE has no dispersion, so it binds large fragments too weakly, to the slab and to each other. A star marks what is adsorbed. Energies are electronic, with no zero-point energy unless they say so. PET-MAD ran with D3 dispersion. The slab is Al32Ir32, with its lowest 32 atoms held, in a cell of 1.02 nm² by 27.5 Å, with a dipole correction. Its k-mesh is 2×2 shifted for structures and 3×3 for energies, which are extrapolated from a Gaussian smearing of 0.2 eV. Each energy had a search for lower electronic states. rev-vdW-DF2's also tested for a magnet, and the other methods have spin only where it found one. In a bond or a structure the slab's atoms are marked (s) and the layer's (l), and z is from the slab's highest atom under the layer alone. Atoms count as bonded within 1.22 times the sum of their covalent radii plus 0.1 Å, and hollows of different stacking aren't told apart. The layer serves as the surface. Its atoms stay near their places in the lowest arrangement found in which all touch the slab, and none of the slab's moves by over about 1.8 Å. Each energy is taken against that layer alone. Whatever the equation names is added to the whole layer. Whether such a layer would form, or last at a process's temperature, isn't tested here.", "the_layer_alone_in_rev-vdW-DF2": {"copies_by_their_bonds": {"Ir to 1 Al and 2 Ir": 4, "Ir to 2 Al and 2 Ir": 4, "Ir to 2 Al and 1 Ir": 4, "Ir to 1 Al and 1 Ir": 4}, "contacts_of_bonding_length_between_copies": {"Ir–Ir": 44}}, "known_errors": ["Against 9 binding energies of H, O and small molecules on Ru, Rh and Ir, derived from measurements, the mean absolute error was 0.33 eV (29% of the mean size) in rev-vdW-DF2, 0.49 (43%) in r²SCAN+rVV10, 0.33 (29%) in optB88-vdW and 0.29 (25%) in RPBE. In rev-vdW-DF2, all of them were too strong. RPBE's error is mostly that of NH₃ and two alkanes, which it binds too weakly or not at all. In rev-vdW-DF2, 7 differences between them of over 0.2 eV (0.61 on average) were 25% off, and 100% had the right sign. So rev-vdW-DF2 missed our pass mark (0.2 eV and 25%, with differences under 50% off and 85% right in sign). Trends between faces are barely tested. No measured case had a halogen, a precursor or a large ligand, or was on Mo or a compound.", "In all 26 whole reactions that were checked against tabulated enthalpies (of metal halides, carbonyls and RuO₄), all four methods put the way from the gaseous precursor to the film too far uphill, by a mean 1.6 to 1.9 eV a molecule (47% to 57% of the mean size). Their spread doesn't show this error, and how it's shared among the steps is unknown.", "That check is of clean faces. Among spectators only two values were checked, water's binding among O on Ru and CO's barrier to burning among O on Rh (with 0.44 of a layer, against the measured 0.5), and the mean absolute error was 0.18 eV (20% of the mean size) in rev-vdW-DF2, 0.33 (37%) in r²SCAN+rVV10, 0.18 (21%) in optB88-vdW and 0.27 (30%) in RPBE. These are too few for a pass.", "A lower arrangement may exist. A fragment that is no step's reactant has seldom had such a start.", "Of 161 random states and tops on covered faces, a search twice as long from another seed found one lower by over 0.1 eV for 29 (18%), by 1.12 eV at most, and only a higher one for 25. It found one for 1 of the 2 that had none.", "In 14 random cases with no spin in the narrower cells, VASP's r²SCAN+rVV10 gave the saddles' heights over their two ends within 0.008 eV of this program's on average (1.0% of their mean size), and 0.04 eV at worst."], "search": "The learned potential PET-MAD relaxed 112 starts, and then 64 changes to the lowest. The starts brought the free molecule down onto the layer, and as that could bond its centre to the surface, 48 more were docked. Another learned potential relaxed the lowest again, with more starts. DFT relaxed 5 of the proposed structures.", "outcome": "No minimum was found in which it and the layer both stay whole. In rev-vdW-DF2 the lowest of the starts that broke gave Al(CH3)* + 2 CH3*.", "run_times": ["a search for a fragment's layers with the learned potential PET-MAD (84 atoms): 1,103 s on 16 vCPUs (AMD EPYC).", "anneals by molecular dynamics, and relaxations with a learned potential, and not DFT (80 atoms): 140 s on one shared H100.", "relaxations with a learned potential, and not DFT, 2 runs (80 to 93 atoms): 1 to 35 s each on one shared H100.", "rev-vdW-DF2 relaxation of a slab in our DFT code, 7 runs (80 to 93 atoms): 116 to 836 s each on 16 vCPUs (AMD EPYC, Intel Xeon).", "rev-vdW-DF2 single point on a slab in our DFT code, with a search for lower electronic states, 3 runs (80 atoms): 33 to 814 s each on 16 vCPUs (AMD EPYC, Intel Xeon).", "a search for a fragment's poses with the learned potential PET-MAD (93 atoms): 1,168 s on 16 vCPUs (AMD EPYC).", "r²SCAN+rVV10 single point on a slab in our DFT code, with a search for lower electronic states (80 atoms): 196 s on 16 vCPUs (Intel Xeon).", "optB88-vdW single point on a slab in our DFT code, with a search for lower electronic states (80 atoms): 67 s on 16 vCPUs (Intel Xeon).", "RPBE single point on a slab in our DFT code, with a search for lower electronic states (80 atoms): 55 s on 16 vCPUs (Intel Xeon)."]}